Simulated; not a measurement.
{"formula": "AgZnInSe3", "space_group": "Cm", "property": "self-trapping of a carrier as a small polaron", "of": {"carrier": "hole"}, "method": {"name": "r²SCAN+rVV10 supercell at one k-point, searched from several distortions in PBEsol, with the carrier's self-interaction avoided by taking its energy from an orbital of the distorted, neutral cell and its forces from a run with a twentieth of it", "program": "VASP 6.6.1, with our DFT code for the permittivities", "known_error": "In 34 cases in oxides and halides, of which only three were free holes, it agreed with measurement on whether a carrier traps itself."}, "notes": ["A starting distortion around a single atom was calculated for Se and Ag, and for no other element.", "Only a few of the crystal's bonds and sites were distorted, so a trap elsewhere isn't ruled out.", "The remaining notes are on the crystal's structure and ground state.", "r²SCAN+rVV10 puts Cu's and Ag's filled d levels too high, so such a compound's gap is typically 0.6 to 1.1 eV too narrow, and can close."], "values": {"trapping_energy_eV": 0.0}, "structure": {"cell": {"a": 13.861, "b": 4.132, "c": 5.985, "beta": 115.6}, "sites": [["Ag", "2a", 0, 0, 0], ["Zn", "2a", 0.3405, 0, 0.3465], ["In", "2a", 0.6696, 0, 0.6629], ["Se", "2a", 0.1792, 0, 0.9424], ["Se", "2a", 0.496, 0, 0.2661], ["Se", "2a", 0.8344, 0, 0.5642]], "relaxed_in": "r²SCAN+rVV10", "starting_structure": "a calculated one, made by putting other elements into a structure from the Materials Project or the Crystallography Open Database and relaxing it with the learned potential PET-OMat"}, "ground_state": {"method": "r²SCAN+rVV10", "program": "our DFT code", "energy_above_hull_meV_per_atom": 18, "magnetic_order": "none"}, "notes_on_the_results": {"notes": ["The supercell has 48 atoms, and its images lie 10.2 Å apart. In that cell, at one mean-value k-point, away from Γ, VASP relaxed six starting distortions with PBEsol, in which none bound the hole, and then the likeliest of them with r²SCAN+rVV10. In r²SCAN+rVV10, at that k-point, the undistorted cell's highest filled orbital is 56% on Se and 39% on Ag, counting only what lies within spheres about the atoms.", "No self-trapped hole was found. From the likeliest starting structure it spread too far to count as localised in both functionals, even when the forces that it exerts on the atoms were artificially increased. So the trapping energy is given as 0. A large polaron, wider than the cell, isn't ruled out."]}, "run_times": {"this_property": ["Our DFT code, r²SCAN single point, 2 runs (6 atoms): 14 s (64 k-points) and 22 s (243 k-points) on 4 vCPUs (AMD EPYC).", "Our DFT code, r²SCAN single point with band energies (6 atoms, 144 k-points, bands at 283 k-points): 15 s on 16 vCPUs (AMD EPYC).", "Our DFT code, r²SCAN single point with band energies (6 atoms, 144 k-points, bands at 10 k-points): 14 s on 4 vCPUs (AMD EPYC).", "Our DFT code, r²SCAN DFPT permittivity and Born charges with their ground state (6 atoms, 48 k-points): 2.8 min on 4 vCPUs (AMD EPYC).", "Our DFT code, r²SCAN DFPT Γ-point phonons with their ground state (6 atoms, 48 k-points): 4.2 min on 16 vCPUs (AMD EPYC).", "pydefect, finite-size charge corrections, 2 runs: 2 to 4 s each on 4 vCPUs (AMD EPYC)."]}}